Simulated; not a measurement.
{"formula": "YAl2", "space_group": "P6_3/mmc", "property": "optical response and colour of a metal", "method": {"name": "r²SCAN", "program": "dft", "known_error": "In our tests on 21 metals, its reflectance near 633 nm missed the measured one by 4 percentage points in the median, but by 19 to 28 in copper, TiN and AuAl₂, and in an earlier test by 38 in VN."}, "notes": ["The spectrum is that of independent particles, without local fields or spin–orbit coupling. The free electrons' damping isn't calculated, but taken as 0.1 eV. The transitions between bands are smeared by 0.1 eV, and their lifetimes, which would smooth peaks and dips, are left out.", "A reflectance is a flat surface's at normal incidence, and the colour is that of its mirror reflection in daylight. They and ε are means over polarisations. The film is free-standing and has that mean ε, and the sunlight is AM1.5G. The sphere is far smaller than the wavelength, and a value for a range is a mean over photon energy. The dip is the lowest clear local minimum from 390 to 750 nm, and its place is only rough.", "The lowest plasmon is taken as the first energy at which ε₁ rises through zero with an ε₂ under 2, or under 5 if that zero is sharp. The strongest peak of energy loss can lie far higher. Over 8 eV ε₁ often grazes zero, so the plasmon can be many eV wide, and another zero could have counted. Its energy hasn't been tested against measurement."], "structure": {"cell": {"a": 5.556, "c": 18.123}, "sites": [["Y", "4e", 0, 0, 0.0912], ["Y", "4f", "1/3", "2/3", 0.155], ["Al", "4f", "1/3", "2/3", 0.6269], ["Al", "6g", 0.5, 0, 0], ["Al", "6h", 0.838, 0.676, 0.25]], "relaxed_in": "r²SCAN", "starting_structure": "a calculated one from the Alexandria database"}, "values": {"unscreened_plasma_energy_of_free_electrons_eV": 2.88, "least_unscreened_plasma_energy_over_polarisations_eV": 1.97, "polarisation_of_plasmon_and_onset": "across c", "lowest_plasmon_eV": 14.4, "interband_onset_eV": null, "reflectance_percent": {"450 nm": 57, "550 nm": 60, "633 nm": 59, "650 nm": 58}, "permittivity_at_633_nm": {"ε1": 4.1, "ε2": 32}, "dip_in_reflectance": {"wavelength_nm": 400, "reflectance_percent": 52}, "interband_ε2": {"0.5 eV": 75, "0.75 eV": 52, "1 eV": 33, "1.25 eV": 27, "1.5 eV": 26, "2 eV": 32, "3 eV": 16, "5 eV": 7.7}, "colour_CIELAB": {"L*": 82, "a*": -2, "b*": 3, "C*": 3}, "sunlight_absorbed_by_an_opaque_piece_percent": 41, "daylight_through_a_10_nm_film_percent": 15, "width_of_hyperbolic_range_eV": 0.0, "absorption_of_a_small_sphere_in_water_um2_per_um3": {"400 to 700 nm": 12, "700 to 1350 nm": 4.5}, "mean_interband_ε2_from_800_to_2500_nm": 39}, "ground_state": {"method": "r²SCAN", "program": "dft", "energy_above_hull_meV_per_atom": 8, "magnetic_order": "none"}, "notes_on_the_results": {"notes": ["The free electrons' plasma energy is 2.88 eV (3.2 across c and 2.0 along c). The plasmon is given for light polarised across c, where the crystal conducts best. That polarisation's ε₁ first rises through zero at 0.96 eV, but with an ε₂ of 32 that is too damped to count as a plasmon. The lowest zero that is sharp, or has little loss, is the plasmon at 14.40 eV.", "For light polarised across c, the ε₂ of the transitions between bands is already over 1 at 0.3 eV, the lowest energy that is looked at, so no onset is given. A clear window, in which it stays under 1 just above the plasmon, is looked for only where the plasmon lies under 5 eV.", "The absorption of a small sphere of it in water has no strong, clear peak between 0.5 and 5 eV, but rises to 56 μm² per μm³ by 5 eV. The sphere's plasmon needs ε₁ near −3.5 and a small ε₂.", "From 0.96 eV to 1.39 eV, ε₁ is negative for one polarisation and positive for another, and that is the widest of several such stretches. But to count as hyperbolic it has to be larger in size than ε₂ in both, and no such range is 0.05 eV wide. Within that stretch it comes nearest at 1.12 eV, where ε is 5.6 + 26i across c and −7.4 + 35i along c.", "The remaining notes are on the crystal's structure and ground state.", "The crystal lies 8 meV per atom above another structure of this formula, one from the Materials Project in space group Fd-3m."]}, "run_times": {"this_property": ["r²SCAN single point with independent-particle optics (24 atoms, 192 k-points, 251 bands, k·p interpolation between the k-points): 40 s on 16 vCPUs (AMD EPYC)."]}}